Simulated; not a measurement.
{"formula": "Ni8Si2P", "space_group": "C2/m", "property": "electric field gradients and quadrupole couplings", "method": {"name": "r²SCAN", "program": "our DFT code", "known_error": "In our tests on 74 crystals, 83 quadrupole couplings of various elements lay typically 10% from the measured ones, and within 25% four times in five, though small ones can be far off."}, "notes": ["The gradients are for atoms at rest. Vzz is the tensor's principal value of largest size. A coupling is the size of eQVzz/h, for the isotope's tabulated quadrupole moment Q (Stone, IAEA, INDC(NDS)-0833, 2021). A site's number counts its element's sites in the structure's order.", "The gradient at Ni1, Ni2, Ni3 and Ni4 is less sure than the known error says. In our repeats of gradients over 0.3 × 10²¹ V/m² that passed our other checks, our DFT code's and VASP's sizes differed by over a quarter at 17 of 48 sites of Ni and 12 of 44 of Ir, against 4% of all others."], "caution": "Some of these results are doubtful; see the notes after them.", "values": {"sites": {"Ni1": {"Vzz_1e21_V_per_m2": 1.99, "asymmetry": 0.74, "Vzz_axis": "at 21° to its shortest bond (to P)", "isotope": "61Ni", "quadrupole_coupling_size_MHz": 7.78, "highest_NQR_line_MHz": 4.23}, "Ni2": {"Vzz_1e21_V_per_m2": 2.17, "asymmetry": 0.34, "Vzz_axis": "at 16° to its shortest bond (to P)", "isotope": "61Ni", "quadrupole_coupling_size_MHz": 8.52, "highest_NQR_line_MHz": 4.34}, "Ni3": {"Vzz_1e21_V_per_m2": 1.23, "asymmetry": 0.18, "Vzz_axis": "along c (towards a neighbouring Si)", "isotope": "61Ni", "quadrupole_coupling_size_MHz": 4.81, "highest_NQR_line_MHz": 2.42}, "Ni4": {"Vzz_1e21_V_per_m2": 2.59, "asymmetry": 0.93, "Vzz_axis": "at 15° to its shortest bond (to Si)", "isotope": "61Ni", "quadrupole_coupling_size_MHz": 10.1, "highest_NQR_line_MHz": 5.75}, "Si": {"Vzz_1e21_V_per_m2": 0.99, "asymmetry": 0.75}, "P": {"Vzz_1e21_V_per_m2": 2.09, "asymmetry": 0.47}}}, "structure": {"cell": {"a": 13.155, "b": 3.771, "c": 5.087, "beta": 109.39}, "sites": [["Ni", "4i", 0.1041, 0, 0.4307], ["Ni", "4i", 0.1572, 0, 0.948], ["Ni", "4i", 0.2986, 0, 0.7221], ["Ni", "4i", 0.4808, 0, 0.2289], ["Si", "4i", 0.32, 0, 0.304], ["P", "2a", 0, 0, 0]], "relaxed_in": "r²SCAN", "starting_structure": "a calculated one from the Alexandria database"}, "ground_state": {"method": "r²SCAN", "program": "our DFT code", "energy_above_hull_meV_per_atom": 40, "magnetic_order": "none"}, "notes_on_the_results": {"notes": ["By Löwdin's projections, Ni1's d orbitals hold 8.93 electrons, and dxy + dx²−y² − (dxz + dyz)/2 − dz² is +0.10, with z along the axis of Vzz; Ni2's d orbitals hold 8.92 electrons, and dxy + dx²−y² − (dxz + dyz)/2 − dz² is +0.06, with z along the axis of Vzz; Ni4's d orbitals hold 8.91 electrons, and dxy + dx²−y² − (dxz + dyz)/2 − dz² is +0.05, with z along the axis of Vzz. These counts move charge from anions to cations, so they compare only between sites with like neighbours, and to about 0.03 electron. A positive imbalance makes Vzz more positive, but uneven p orbitals, which aren't counted, often outweigh it.", "At Si and P, a coarser mesh of k-points may change the gradient by up to a quarter, or by 0.04 × 10²¹ V/m² where it is small.", "Where the asymmetry is near 1, Vzz's sign and axis say little."]}, "run_times": {"this_property": ["Our DFT code, r²SCAN single point with electric field gradients, 2 runs (11 atoms): 20 s (800 k-points) and 71 s (1,600 k-points) on 16 vCPUs.", "Our DFT code, r²SCAN single point (11 atoms, 800 k-points): 25 s on 16 vCPUs (AMD EPYC).", "Together these used 31 vCPU-minutes."]}}